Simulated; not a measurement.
{"fragment": "SiH3SiH2", "formula": "Si2H5", "face": "Ir(111)", "about": "Part of a network of reactions for the thermal atomic layer deposition of Ir on itself. The slab was cut from the crystal at rev-vdW-DF2's lattice (a = 3.859 Å), and is 11.1 Å thick, with its lowest 67% of atoms held. In rev-vdW-DF2's tests of this slab with Cl, CO and an adatom, a finer k-mesh than the energies' moved an energy of adsorption by up to 0.02 eV (1.0%), a wider cell (where the site was the same) by 0.05 eV (2.3%), and more held layers by 0.06 eV (2.9%), where the percentages are of those energies' mean size.", "method": "Plane-wave PAW DFT. rev-vdW-DF2 made the structures and vibrations, from starts that learned potentials proposed, and r²SCAN+rVV10, optB88-vdW and RPBE are single points on those structures. optB88-vdW is close kin to rev-vdW-DF2, so their agreement shows little, and RPBE has no dispersion, so it binds large fragments too weakly. A star marks what is adsorbed. Each fragment is alone in its cell on a clean face, where a film that grows is crowded and rough. Energies are electronic, with no zero-point energy unless they say so. The slab is Ir96, with its lowest 64 atoms held, in a cell of 1.03 nm² by 27.5 Å, with a dipole correction. Its k-mesh is 2×2 shifted for structures and 3×3 shifted for energies, which are extrapolated from a Gaussian smearing of 0.2 eV. Each energy had a search for lower electronic states. rev-vdW-DF2's also tested for a magnet, and the other methods have spin only where it found one. Free molecules and solids were relaxed in rev-vdW-DF2 too, in cells and meshes of their own, and each method has one cutoff for them and the slab. Atoms count as bonded within 1.22 times the sum of their covalent radii plus 0.1 Å, and hollows of different stacking aren't told apart. Wavenumbers are with the slab held still, so by the reduced mass the stretch of a bond to one of its atoms is too low, by up to about half where that atom is much the lighter.", "search": "The learned potential PET-MAD relaxed 40 starts, which were made by docking it at random sites. Another learned potential relaxed 96 more starts. DFT relaxed 2 of the proposed structures.", "known_errors": ["Against 9 binding energies of H, O and small molecules on Ru, Rh and Ir, derived from measurements, the mean absolute error was 0.33 eV (29% of the mean size) in rev-vdW-DF2, 0.49 (43%) in r²SCAN+rVV10, 0.33 (29%) in optB88-vdW and 0.29 (25%) in RPBE. In rev-vdW-DF2, all of them were too strong. RPBE's error is mostly that of NH₃ and two alkanes, which it binds too weakly or not at all. In rev-vdW-DF2, 7 differences between them of over 0.2 eV (0.61 on average) were 25% off, and 100% had the right sign. So rev-vdW-DF2 missed our pass mark (0.2 eV and 25%, with differences under 50% off and 85% right in sign). Trends between faces are barely tested. No measured case had a halogen, a precursor or a large ligand, or was on Mo or a compound.", "A random 75 early fragments were searched again, about three times as hard and from another seed. In rev-vdW-DF2 that found a state over 0.1 eV lower (3% of a mean formation energy) in 6 of them, by at most 0.8 eV. The larger ones among them had had about 50 to 65 starts on PET-MAD, where later ones have 112."], "first_starts_that_became_something_else_on_PET-MAD": {"SiH3Si* + 2 H*": 13, "2 SiH* + 3 H*": 11, "SiH2* + SiH* + 2 H*": 6, "SiHSi* + 4 H*": 5, "others": 5}, "outcome": "No minimum was found in which it stays whole. In rev-vdW-DF2 the lowest of its starts relaxed to 2 SiH* + 3 H*.", "run_times": ["a search for a fragment's poses with the learned potential PET-MAD (103 atoms): 191 s on 16 vCPUs (AMD EPYC).", "relaxations with a learned potential, and not DFT (103 atoms): 35 s on one shared H100.", "rev-vdW-DF2 relaxation of a slab, 3 runs (96 to 103 atoms): 58 to 144 s each on 16 vCPUs (AMD EPYC).", "rev-vdW-DF2 single point on a slab, with a search for lower electronic states, 2 runs (96 atoms): 30 to 457 s each on 16 vCPUs (AMD EPYC).", "r²SCAN+rVV10 single point on a slab, with a search for lower electronic states (96 atoms): 206 s on 16 vCPUs (AMD EPYC).", "optB88-vdW single point on a slab, with a search for lower electronic states (96 atoms): 52 s on 16 vCPUs (AMD EPYC).", "RPBE single point on a slab, with a search for lower electronic states (96 atoms): 39 s on 16 vCPUs (AMD EPYC)."]}